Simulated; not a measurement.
{"formula": "MgMo2O7", "space_group": "P2_1", "property": "Seebeck coefficient against doping and temperature", "of": {"carriers": "holes"}, "method": {"name": "Boltzmann equation at a constant relaxation time, on r²SCAN's bands with spin–orbit coupling", "program": "The DFT code and BoltzTraP2 26.3.1", "known_error": "In our only tests with gaps over 1 eV in r²SCAN, on three oxides and TiCoSb, whose gaps reach 2.2 eV, it fell short of all 14 measured coefficients, typically by a third."}, "notes": ["BoltzTraP2 interpolated the bands from 40 k-points that symmetry leaves distinct, and misses further points near the edges by about 2 meV.", "Each mass is that of one parabolic band with as many holes and the same conductivity or Seebeck coefficient.", "The values without an axis are for grains of all orientations side by side. In so low a symmetry the axes are the conductivity's principal ones, which are found anew at each doping and temperature.", "While one sign of carrier conducts, the coefficient depends on how the relaxation time changes with energy, and not on its length. The second set of values has scattering in proportion to the density of states, which in doped crystals missed measurements by more, nearly always falling short, and sometimes had the wrong sign.", "Doping only moves the Fermi level in the static crystal's bands, which is crude at 10²¹ per cm³. Phonon drag and polarons are left out, and whether the crystal can be so doped or so heated isn't calculated.", "The remaining notes are on the crystal's structure and ground state.", "In a wide-gap oxide of Ti, V, Nb, Ta, Mo or W, the gap in r²SCAN is typically 0 to 15% below the measured edge of absorption, by our tests."], "caution": "Some of these results are doubtful; see the notes after them.", "structure": {"cell": {"a": 6.824, "b": 6.564, "c": 7.281, "beta": 102.82}, "sites": [["Mg", "2a", 0.03, 0, 0.1012], ["Mo", "2a", 0.0915, 0.4927, 0.3444], ["Mo", "2a", 0.4431, 0.4013, 0.7664], ["O", "2a", 0.0199, 0.3087, 0.1625], ["O", "2a", 0.0788, 0.7163, 0.2144], ["O", "2a", 0.0777, 1.0094, 0.5148], ["O", "2a", 0.2562, 0.4794, 0.8806], ["O", "2a", 0.3286, 0.0278, 0.1458], ["O", "2a", 0.342, 0.454, 0.5043], ["O", "2a", 0.4769, 0.1467, 0.7914]], "relaxed_in": "r²SCAN", "starting_structure": "a calculated one from the Alexandria database"}, "values": {"net_doping_per_cm3": [1e+18, 1e+19, 1e+20, 1e+21], "seebeck_coefficient_microvolt_per_K": {"300 K": [828, 630, 431, 228], "600 K": [855, 656, 458, 257], "900 K": [883, 685, 487, 288]}, "seebeck_coefficient_with_scattering_by_density_of_states_microvolt_per_K": {"300 K": [859, 660, 462, 264], "600 K": [885, 686, 488, 288], "900 K": [911, 713, 514, 315]}, "seebeck_coefficient_by_axis_microvolt_per_K": {"best conducting": {"300 K": [829, 631, 432, 229], "600 K": [853, 654, 456, 255], "900 K": [880, 682, 484, 285]}, "second": {"300 K": [828, 630, 431, 230], "600 K": [860, 662, 464, 263], "900 K": [888, 690, 492, 293]}, "third": {"300 K": [825, 626, 428, 224], "600 K": [849, 651, 452, 252], "900 K": [880, 682, 484, 285]}}, "conductivity_over_relaxation_time_1e18_per_ohm_m_s": {"300 K": [0.00061, 0.0061, 0.061, 0.58], "600 K": [0.00038, 0.0038, 0.038, 0.36], "900 K": [0.00029, 0.0029, 0.029, 0.28]}, "conductivity_over_relaxation_time_by_axis_1e18_per_ohm_m_s": {"best conducting": {"300 K": [0.00086, 0.0086, 0.086, 0.82], "600 K": [0.00053, 0.0053, 0.053, 0.51], "900 K": [0.0004, 0.004, 0.04, 0.39]}, "second": {"300 K": [0.00061, 0.0061, 0.061, 0.58], "600 K": [0.00039, 0.0039, 0.039, 0.37], "900 K": [0.00031, 0.0031, 0.031, 0.3]}, "third": {"300 K": [0.00036, 0.0036, 0.036, 0.34], "600 K": [0.00022, 0.0022, 0.022, 0.21], "900 K": [0.00016, 0.0016, 0.016, 0.16]}}, "fermi_level_below_the_valence_band_top_eV": {"300 K": [-0.22, -0.16, -0.1, -0.03], "600 K": [-0.46, -0.34, -0.22, -0.1], "900 K": [-0.71, -0.53, -0.35, -0.17]}, "conductivity_mass_in_electron_masses": {"300 K": [46, 46, 46, 49], "600 K": [74, 74, 74, 78], "900 K": [97, 97, 97, 100]}, "seebeck_mass_in_electron_masses": {"300 K": [13, 13, 13, 12], "600 K": [8.2, 8.2, 8.2, 7.8], "900 K": [6.8, 6.8, 6.8, 6.6]}, "highest_power_factor_over_relaxation_time_1e10_W_per_m_K2_s": {"300 K": 3.0, "600 K": 2.4, "900 K": 2.3}, "doping_at_that_power_factor_per_cm3": {"300 K": 1e+21, "600 K": 1e+21, "900 K": 1e+21}, "seebeck_coefficient_at_that_power_factor_microvolt_per_K": {"300 K": 228, "600 K": 257, "900 K": 288}, "gap_of_these_bands_eV": 4.02}, "ground_state": {"method": "r²SCAN", "program": "dft", "energy_above_hull_meV_per_atom": 100, "magnetic_order": "none"}, "notes_on_the_results": {"notes": ["The holes are so heavy that they may hop rather than move in bands, which the calculation assumes.", "The bands have a gap of 4.02 eV, against a gap of 4.03 eV without spin–orbit coupling.", "Within 0.3 eV of their top, the valence bands have maxima at the zone-boundary point k = (0, 0.5, 0) (one valley, shared by 2 bands), at a point near k = (0.27, 0, −0.42) (2 valleys, in one spin–orbit branch, 0.12 eV lower), at the zone-boundary point k = (0.5, 0, −0.5) (one valley, in one spin–orbit branch, 0.14 eV lower), at the zone-boundary point k = (0, 0, 0.5) (one valley, in one spin–orbit branch, 0.16 eV lower) and further off at other points. Here k is in the reciprocal axes of the conventional cell. Valleys with a barrier of under 15 meV between them count as one. Where the coupling parts the spins, a valley that is named for a point may lie beside it.", "The highest power factor is sought among the dopings of 10¹⁷ to 10²¹ per cm³ that give the coefficient the carriers' own sign, and leave the Fermi level within 0.5 eV of the gap. At 300, 600 and 900 K it is still rising at one of those limits.", "The remaining notes are on the crystal's structure and ground state.", "The crystal's relaxation moved far from the starting structure.", "Another structure of this formula, a measured one (COD 2106441) in space group P2_1/c, lies 94 meV per atom below the crystal."]}, "run_times": {"this_property": ["r²SCAN+SOC single point with band energies, 2 runs (20 atoms, 30 k-points, bands at 40 k-points): 31 to 33 s each on 16 vCPUs (AMD EPYC).", "BoltzTraP2, band interpolation and Boltzmann transport (20 atoms, 44 bands, 40 irreducible k-points): 7 s on 4 vCPUs (AMD EPYC).", "BoltzTraP2, band interpolation and search for valleys (20 atoms, 44 bands, 40 irreducible k-points): 3 s on 4 vCPUs (AMD EPYC).", "Together these used 18 vCPU-minutes."]}}